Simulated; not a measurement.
{"material": "amorphous Y₀.₉Si₀.₁O₁.₅₅ on monolayer MoS₂", "family": "amorphous insulators on monolayer channels", "design": {"channel": "MoS2", "host": "Y", "guest": "Si", "share": 0.1, "nitrogen": 0}, "what": "one periodic stack of amorphous Y₀.₉Si₀.₁O₁.₅₅ and monolayer MoS₂, with two interfaces", "formula": "Mo12Y38H8O69S24Si4", "method": "A stack is periodic, with one perfect trigonal prismatic sheet of 12 formula units between the two faces of a film of the insulator. The film was melted and quenched alone by the learned potential PET-MAD, with every mass set to 25 u, and four hydrogens on each face, which extra anions balance (two H₂O in an oxide). Restraints kept it within 21 Å, the anions apart, and each hydrogen on an anion near its face. That potential, with D3's dispersion, laid the sheet on the film and set the stack's height. Then r²SCAN+rVV10 relaxed its atoms for up to about eight steps at Γ, and r²SCAN at one other k-point lined up the sheet and the film's middle by the potentials at their atoms. The insulator's edges are medians over 6 cells of the glass alone, which PET-MAD quenched and r²SCAN relaxed. They are from PBE0 with 1/ε∞ of exact exchange, in one snapshot of PET-MAD's zero-point and 300 K vibrations. The sheet is cut from the 2H crystal, as r²SCAN+rVV10 relaxes that. Its edges are the free sheet's in HSE06, each moved as spin–orbit coupling moves r²SCAN's. The code is our DFT code, but for the crystal, the spin–orbit shifts and the glass's ε∞, which are VASP's.", "check_against_measurements": {"summary": "This method failed its check, against 20 barriers for holes by photoemission on MoS₂ and WS₂ of one or more layers. A change of insulator was 1.31 eV off (root mean square), where 0.5 was allowed and predicting no change gives 1.28. The values were 1.0 eV off, and the worst, one each of TiO₂ and ZnO, 2.5 eV. Three changes of channel on silica were 0.95 eV off, against 0.57. Six conduction edges by internal photoemission were from 0.4 eV too low to 1.4 eV too high. These figures are from before hydrogen was tethered to the anions in the melt. The channel's gap, which the barrier for electrons subtracts, is unchecked, as are the density, the permittivity and the bonds.", "properties": {}}, "caveats": ["The barriers rest on the dipoles of the film's faces, which the potential and the assumed amount of hydrogen set, and the standard errors leave that out. The potential feels no long-range field, and nothing keeps a film unpolarised. So a stack's barriers are for the film's middle, between faces whose own can differ by 2 eV. An insulator that is grown on a sheet may meet it quite differently, and its screening of the sheet's gap isn't included.", "A stack has a gap if r²SCAN gives it over 0.3 eV at its one k-point. The others are averaged in, and the mean is unsound if they are the majority.", "By our own rule, a cell is partly crystallised if its cations' strongest Bragg peak is over half a perfect crystal's. Glassy ones have 0.15 to 0.4 of it, and some lie between.", "The hybrid's gaps of these glasses can miss those of real films by about 2 eV either way. Silica's is 9.9 eV against a measured 8.9 (Afanas'ev and Stesmans, 2000).", "The quick quench leaves defects in some films, such as molecules of water, or silicon with under four anions."], "this_stack": {"electron_barrier_ev": 3.499, "hole_barrier_ev": 0.435, "r2scan_gap_at_one_k_point_ev": 1.178}, "mean_of_all_stacks": {"electron_barrier_ev": 3.695, "hole_barrier_ev": 0.24, "percent_with_a_gap": 100.0}, "partly_crystallised": false, "strongest_bragg_peak_of_the_cations": 0.298, "closest_pair_across_without_hydrogen": {"atoms": "S–O", "angstrom": 2.85}, "hydrogens_on_no_anion": 0, "oxygens_with_two_or_more_hydrogens": 0, "silicons_with_under_four_anions": 0, "quench_ps": 14.4, "structure_from_learned_potential": {"lattice_angstrom": [[11.0, 0.0, 0.0], [-5.5, 9.526, 0.0], [0.0, 0.0, 23.591]], "sites_fractional": [["Mo", 0.1617, 0.6681, 0.0692], ["S", 0.8265, 0.3342, 0.0026], ["S", 0.8266, 0.3338, 0.1342], ["Mo", 0.3265, 0.0004, 0.0703], ["S", 0.9944, 0.6672, 0.0036], ["S", 0.9944, 0.6667, 0.1352], ["Mo", 0.1609, 0.1664, 0.0702], ["S", 0.8273, 0.832, 0.0041], ["S", 0.8299, 0.8365, 0.1355], ["Mo", 0.3281, 0.4999, 0.0706], ["S", 0.9965, 0.1681, 0.0037], ["S", 0.9935, 0.1674, 0.1346], ["Mo", 0.4941, 0.8345, 0.0695], ["S", 0.1646, 0.5024, 0.0034], ["S", 0.1598, 0.5007, 0.1352], ["Mo", 0.4918, 0.332, 0.072], ["S", 0.1613, 0.0009, 0.0037], ["S", 0.1595, 0.9993, 0.1358], ["Mo", 0.661, 0.6676, 0.0715], ["S", 0.3283, 0.3328, 0.0056], ["S", 0.3252, 0.3329, 0.1372], ["Mo", 0.8283, 0.001, 0.0687], ["S", 0.4953, 0.6666, 0.0054], ["S", 0.4938, 0.6686, 0.1368], ["Mo", 0.6598, 0.1676, 0.0689], ["S", 0.3282, 0.8359, 0.0038], ["S", 0.3271, 0.8337, 0.1357], ["Mo", 0.8269, 0.5, 0.0694], ["S", 0.4915, 0.1678, 0.0045], ["S", 0.494, 0.1662, 0.137], ["Mo", 0.995, 0.8338, 0.0695], ["S", 0.6548, 0.4982, 0.0064], ["S", 0.6619, 0.5007, 0.1371], ["Mo", 0.9943, 0.3344, 0.0688], ["S", 0.6607, 0.0006, 0.0027], ["S", 0.6625, 0.0025, 0.1346], ["O", 0.9364, 0.0405, 0.8868], ["Y", 0.0085, 0.345, 0.7395], ["O", 0.3385, 0.4853, 0.4152], ["O", 0.6527, 0.7271, 0.8794], ["Y", 0.4313, 0.6958, 0.4716], ["Y", 0.1104, 0.3255, 0.427], ["O", 0.5858, 0.498, 0.7746], ["Y", 0.3288, 0.0608, 0.7762], ["Y", 0.3695, 0.5522, 0.3274], ["O", 0.2106, 0.0947, 0.2985], ["O", 0.4824, 0.1165, 0.5868], ["O", 0.3164, 0.5046, 0.5389], ["O", 0.6097, 0.6942, 0.2901], ["O", 0.979, 0.6778, 0.4384], ["Y", 0.022, 0.8395, 0.3317], ["Y", 0.4827, 0.8683, 0.7447], ["O", 0.421, 0.355, 0.5953], ["O", 0.324, 0.3913, 0.8792], ["O", 0.462, 0.4035, 0.3238], ["O", 0.4535, 0.7818, 0.563], ["O", 0.5271, 0.0887, 0.7263], ["Y", 0.7091, 0.2773, 0.3972], ["O", 0.6697, 0.8156, 0.4568], ["O", 0.194, 0.8046, 0.3668], ["Y", 0.2958, 0.1431, 0.639], ["Y", 0.9138, 0.5012, 0.8374], ["Y", 0.1397, 0.7168, 0.7234], ["O", 0.4707, 0.7617, 0.3711], ["Y", 0.9122, 0.4724, 0.6305], ["O", 0.1744, 0.9596, 0.6977], ["Y", 0.966, 0.4609, 0.3038], ["O", 0.4472, 0.0013, 0.2862], ["Y", 0.4333, 0.3426, 0.4181], ["O", 0.8075, 0.2851, 0.7975], ["O", 0.8596, 0.8527, 0.6481], ["O", 0.7315, 0.2747, 0.4926], ["Y", 0.5343, 0.4353, 0.8621], ["O", 0.1483, 0.7225, 0.5733], ["O", 0.8543, 0.822, 0.7723], ["Y", 0.7719, 0.6727, 0.4664], ["O", 0.1281, 0.0236, 0.8124], ["Y", 0.8085, 0.1146, 0.8436], ["O", 0.8736, 0.2577, 0.6605], ["O", 0.5383, 0.4849, 0.5029], ["O", 0.0257, 0.4188, 0.5615], ["O", 0.2189, 0.9156, 0.4627], ["O", 0.9504, 0.3903, 0.4002], ["Si", 0.3846, 0.4065, 0.5371], ["O", 0.6878, 0.0623, 0.3896], ["O", 0.9542, 0.3371, 0.2362], ["O", 0.3972, 0.2575, 0.7176], ["O", 0.7731, 0.5625, 0.8866], ["O", 0.4815, 0.9311, 0.4709], ["O", 0.61, 0.9248, 0.8318], ["Y", 0.6473, 0.1161, 0.647], ["Y", 0.3418, 0.9179, 0.5428], ["Y", 0.1059, 0.0394, 0.4882], ["O", 0.2122, 0.3785, 0.775], ["O", 0.4705, 0.1688, 0.3817], ["O", 0.7052, 0.3495, 0.3081], ["O", 0.407, 0.7158, 0.8974], ["Y", 0.9748, 0.2058, 0.5903], ["O", 0.1693, 0.1558, 0.4019], ["Y", 0.6506, 0.8181, 0.6187], ["Y", 0.7166, 0.0417, 0.4869], ["O", 0.8137, 0.7485, 0.3745], ["Y", 0.6325, 0.3165, 0.7502], ["O", 0.1003, 0.5499, 0.7912], ["O", 0.1092, 0.1772, 0.6499], ["Y", 0.7644, 0.6556, 0.7131], ["O", 0.7496, 0.044, 0.5768], ["O", 0.5009, 0.2419, 0.8298], ["Y", 0.6146, 0.3458, 0.5605], ["O", 0.2893, 0.2687, 0.4973], ["Y", 0.1326, 0.205, 0.8445], ["O", 0.6705, 0.4641, 0.4112], ["Y", 0.9977, 0.8023, 0.5929], ["Si", 0.1483, 0.7607, 0.4336], ["Si", 0.1178, 0.147, 0.3345], ["O", 0.2026, 0.6584, 0.4587], ["Y", 0.7106, 0.8761, 0.3635], ["Y", 0.4379, 0.9463, 0.3815], ["Y", 0.4528, 0.2053, 0.2924], ["O", 0.8363, 0.5224, 0.7582], ["O", 0.5638, 0.6233, 0.6685], ["O", 0.9561, 0.0133, 0.3316], ["Y", 0.7038, 0.5484, 0.3231], ["O", 0.9167, 0.8516, 0.5158], ["O", 0.2955, 0.8535, 0.787], ["O", 0.6532, 0.9397, 0.6855], ["O", 0.954, 0.1389, 0.7773], ["O", 0.8279, 0.5469, 0.5478], ["O", 0.0512, 0.7359, 0.8605], ["O", 0.684, 0.3501, 0.6476], ["O", 0.1022, 0.5152, 0.676], ["O", 0.4581, 0.6673, 0.7961], ["O", 0.3337, 0.7629, 0.678], ["O", 0.1371, 0.3039, 0.3294], ["O", 0.9757, 0.1594, 0.4901], ["Si", 0.5315, 0.7643, 0.853], ["Y", 0.9972, 0.002, 0.7184], ["Y", 0.4091, 0.4608, 0.7246], ["O", 0.2006, 0.5962, 0.3042], ["O", 0.1859, 0.0016, 0.5668], ["Y", 0.252, 0.5366, 0.8468], ["Y", 0.9525, 0.4891, 0.4917], ["O", 0.9256, 0.6419, 0.2926], ["O", 0.9503, 0.6673, 0.6668], ["O", 0.0183, 0.3487, 0.8791], ["Y", 0.2534, 0.6154, 0.6053], ["Y", 0.9275, 0.8473, 0.8554], ["H", 0.6169, 0.7182, 0.2505], ["H", 0.4311, 0.9446, 0.253], ["H", 0.9952, 0.2831, 0.2266], ["H", 0.2168, 0.6828, 0.3226], ["H", 0.1463, 0.7832, 0.8448], ["H", 0.648, 0.7279, 0.9204], ["H", 0.7926, 0.569, 0.9266], ["H", 0.022, 0.3388, 0.9197]]}, "structure_after_r2scan": {"lattice_angstrom": [[11.0, 0.0, 0.0], [-5.5, 9.526, 0.0], [0.0, 0.0, 23.591]], "sites_fractional": [["Mo", 0.1165, 0.6307, 0.0862], ["S", 0.7817, 0.2967, 0.02], ["S", 0.7833, 0.2976, 0.1528], ["Mo", 0.2817, 0.9633, 0.0874], ["S", 0.9493, 0.6302, 0.0202], ["S", 0.9497, 0.6295, 0.1524], ["Mo", 0.1145, 0.1298, 0.0869], ["S", 0.7817, 0.7967, 0.0212], ["S", 0.7839, 0.7987, 0.1531], ["Mo", 0.2825, 0.4637, 0.0867], ["S", 0.9491, 0.1306, 0.0202], ["S", 0.9489, 0.1314, 0.1532], ["Mo", 0.4491, 0.7972, 0.0867], ["S", 0.1167, 0.4639, 0.02], ["S", 0.1148, 0.4632, 0.1523], ["Mo", 0.4479, 0.2974, 0.0874], ["S", 0.1159, 0.9636, 0.0205], ["S", 0.1142, 0.9626, 0.1534], ["Mo", 0.6149, 0.6304, 0.0879], ["S", 0.2817, 0.2964, 0.0206], ["S", 0.2806, 0.2967, 0.1536], ["Mo", 0.783, 0.9651, 0.0868], ["S", 0.4496, 0.6303, 0.0208], ["S", 0.4474, 0.6302, 0.1537], ["Mo", 0.616, 0.1311, 0.087], ["S", 0.2834, 0.7983, 0.0203], ["S", 0.282, 0.7963, 0.1532], ["Mo", 0.7821, 0.4634, 0.0866], ["S", 0.4483, 0.1307, 0.0213], ["S", 0.449, 0.1317, 0.1535], ["Mo", 0.9495, 0.7965, 0.0866], ["S", 0.6135, 0.4639, 0.0216], ["S", 0.6161, 0.4636, 0.1541], ["Mo", 0.9489, 0.2969, 0.0865], ["S", 0.6155, 0.9642, 0.0205], ["S", 0.6163, 0.9642, 0.1532], ["O", 0.975, 0.0787, 0.8816], ["Y", 0.0315, 0.3686, 0.733], ["O", 0.3489, 0.492, 0.4093], ["O", 0.6865, 0.7558, 0.8808], ["Y", 0.4414, 0.7047, 0.4647], ["Y", 0.1207, 0.332, 0.4214], ["O", 0.5745, 0.5036, 0.7534], ["Y", 0.348, 0.0721, 0.7692], ["Y", 0.3785, 0.5575, 0.321], ["O", 0.2242, 0.1017, 0.2928], ["O", 0.4928, 0.1246, 0.5813], ["O", 0.3344, 0.518, 0.5338], ["O", 0.6184, 0.7001, 0.2852], ["O", 0.9866, 0.6832, 0.4304], ["Y", 0.0298, 0.8447, 0.3271], ["Y", 0.5116, 0.8835, 0.7427], ["O", 0.4293, 0.3646, 0.5927], ["O", 0.3465, 0.4233, 0.8728], ["O", 0.4711, 0.4092, 0.3186], ["O", 0.4702, 0.8, 0.5557], ["O", 0.5517, 0.1022, 0.7242], ["Y", 0.7167, 0.2814, 0.3908], ["O", 0.6778, 0.8221, 0.4509], ["O", 0.2024, 0.8068, 0.3592], ["Y", 0.307, 0.1407, 0.6298], ["Y", 0.9251, 0.5189, 0.8365], ["Y", 0.1662, 0.7373, 0.7145], ["O", 0.4787, 0.7673, 0.3646], ["Y", 0.9309, 0.4858, 0.6223], ["O", 0.1841, 0.961, 0.6896], ["Y", 0.9713, 0.4668, 0.3002], ["O", 0.4651, 0.012, 0.2811], ["Y", 0.4416, 0.3467, 0.4129], ["O", 0.8324, 0.3114, 0.7889], ["O", 0.8761, 0.8681, 0.6429], ["O", 0.7407, 0.2825, 0.4862], ["Y", 0.5534, 0.4731, 0.8437], ["O", 0.1654, 0.7366, 0.5743], ["O", 0.8635, 0.8476, 0.7671], ["Y", 0.7794, 0.679, 0.4608], ["O", 0.1465, 0.0421, 0.8024], ["Y", 0.841, 0.1457, 0.8363], ["O", 0.8943, 0.2737, 0.6538], ["O", 0.5493, 0.4863, 0.4984], ["O", 0.0388, 0.4282, 0.5522], ["O", 0.2248, 0.9213, 0.4548], ["O", 0.9608, 0.3976, 0.3934], ["Si", 0.3964, 0.4144, 0.5327], ["O", 0.6961, 0.0682, 0.3841], ["O", 0.943, 0.299, 0.248], ["O", 0.4093, 0.2519, 0.7068], ["O", 0.7522, 0.5207, 0.8934], ["O", 0.4899, 0.9385, 0.4636], ["O", 0.6394, 0.9558, 0.836], ["Y", 0.665, 0.1296, 0.6426], ["Y", 0.3516, 0.9263, 0.535], ["Y", 0.1114, 0.0435, 0.4822], ["O", 0.2442, 0.411, 0.7645], ["O", 0.4809, 0.1754, 0.376], ["O", 0.7152, 0.3578, 0.3022], ["O", 0.4315, 0.7375, 0.8991], ["Y", 0.9914, 0.2193, 0.5833], ["O", 0.1834, 0.1658, 0.3964], ["Y", 0.668, 0.8352, 0.611], ["Y", 0.724, 0.0481, 0.4815], ["O", 0.8217, 0.7558, 0.3694], ["Y", 0.6453, 0.3334, 0.7438], ["O", 0.1096, 0.5704, 0.7848], ["O", 0.1324, 0.196, 0.6439], ["Y", 0.7693, 0.6737, 0.7093], ["O", 0.7655, 0.0604, 0.571], ["O", 0.5008, 0.2644, 0.8193], ["Y", 0.6282, 0.3549, 0.5552], ["O", 0.2976, 0.2758, 0.4936], ["Y", 0.1687, 0.2361, 0.8343], ["O", 0.6798, 0.4699, 0.4056], ["Y", 0.0057, 0.8076, 0.5896], ["Si", 0.1562, 0.7659, 0.4262], ["Si", 0.1314, 0.1534, 0.3289], ["O", 0.2117, 0.6672, 0.4541], ["Y", 0.7198, 0.8844, 0.3574], ["Y", 0.445, 0.9514, 0.375], ["Y", 0.4655, 0.2136, 0.2867], ["O", 0.817, 0.5487, 0.772], ["O", 0.5736, 0.6363, 0.6549], ["O", 0.9694, 0.0207, 0.3265], ["Y", 0.7116, 0.5558, 0.3184], ["O", 0.9246, 0.8552, 0.5113], ["O", 0.3167, 0.8635, 0.7823], ["O", 0.6768, 0.9554, 0.6805], ["O", 0.9843, 0.1653, 0.7704], ["O", 0.842, 0.5551, 0.5423], ["O", 0.0552, 0.7534, 0.8641], ["O", 0.7014, 0.3613, 0.6421], ["O", 0.1222, 0.5334, 0.6684], ["O", 0.4991, 0.7006, 0.7993], ["O", 0.3634, 0.7755, 0.6749], ["O", 0.1505, 0.3103, 0.3227], ["O", 0.9856, 0.1657, 0.4832], ["Si", 0.5617, 0.7949, 0.8571], ["Y", 0.0147, 0.0189, 0.7116], ["Y", 0.4064, 0.4464, 0.6975], ["O", 0.2076, 0.5974, 0.2928], ["O", 0.1922, 0.004, 0.559], ["Y", 0.2811, 0.5709, 0.836], ["Y", 0.9584, 0.4931, 0.4834], ["O", 0.9326, 0.6483, 0.2869], ["O", 0.9525, 0.6672, 0.6667], ["O", 0.0454, 0.3745, 0.8722], ["Y", 0.2789, 0.634, 0.6005], ["Y", 0.9531, 0.8832, 0.8477], ["H", 0.6288, 0.7229, 0.2455], ["H", 0.4615, 0.9535, 0.2502], ["H", 0.0127, 0.276, 0.2617], ["H", 0.226, 0.687, 0.3088], ["H", 0.1495, 0.7958, 0.8484], ["H", 0.6863, 0.7489, 0.9217], ["H", 0.7599, 0.529, 0.934], ["H", 0.0586, 0.3579, 0.9114]]}, "definitions": "The barrier for holes is the channel's valence edge less the insulator's, and that for electrons is the insulator's conduction edge less the channel's. By our own rule, the glass's valence edge passes over one filled level for every 20 anions, which in oxides usually puts it 0.2 to 0.7 eV under the highest, and with nitrogen can put it further. Its conduction edge passes over up to as many empty levels that are spread over fewer than ten atoms.", "run_times": ["r²SCAN and HSE06 on the channel in our DFT code, 2 runs (3 to 12 atoms): 8 to 30 s each on 16 vCPUs (AMD EPYC, Intel Xeon).", "melt, quench and vibrations of the glass with PET-MAD, 6 runs (102 atoms): 940 to 2,115 s each on 4 vCPUs (AMD EPYC, Intel Xeon).", "r²SCAN relaxation of the glass in our DFT code, 6 runs (102 atoms): 167 to 469 s each on 16 vCPUs (AMD EPYC, Intel Xeon).", "levels of the glass in our DFT code, once with HSE06 and twice with dielectric-dependent PBE0, 6 runs (102 atoms): 212 to 444 s each on 16 vCPUs (AMD EPYC, Intel Xeon).", "melt and quench of the film with PET-MAD, 16 runs (119 atoms): 603 to 2,166 s each on 4 vCPUs (AMD EPYC, Intel Xeon).", "relaxation of the sheet on the film with PET-MAD and D3, 16 runs (155 atoms): 311 to 675 s each on 4 vCPUs (AMD EPYC).", "r²SCAN+rVV10 relaxation of the stack in our DFT code, 16 runs (155 atoms): 56 to 250 s each on 16 vCPUs (AMD EPYC, Intel Xeon)."]}